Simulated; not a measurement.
{"formula": "Cs3Ge2I4Br3", "space_group": "Immm", "property": "electric field gradients and quadrupole couplings", "method": {"name": "r²SCAN+rVV10", "program": "dft", "known_error": "In our tests on 74 crystals, 83 quadrupole couplings of various elements lay typically 10% from the measured ones, and within 25% four times in five, though small ones can be far off."}, "notes": ["The gradients are for atoms at rest. Vzz is the tensor's principal value of largest size. A coupling is the size of eQVzz/h, for the isotope's tabulated quadrupole moment Q (Stone, IAEA, INDC(NDS)-0833, 2021). A site's number counts its element's sites in the structure's order.", "Spin–orbit coupling is left out, which can move the gradients at and beside I. In our tests it moved some heavy elements' by next to nothing, and Bi's in Bi₂Se₃ by over half."], "caution": "Some of these results are doubtful; see the notes after them.", "structure": {"cell": {"a": 5.54, "b": 5.829, "c": 29.884}, "sites": [["Cs", "2a", 0, 0, 0], ["Cs", "4i", 0, 0, 0.1786], ["Ge", "4i", 0, 0, 0.4059], ["I", "4i", 0, 0, 0.3062], ["I", "4j", 0.5, 0, 0.0906], ["Br", "2c", 0.5, 0.5, 0], ["Br", "4j", 0.5, 0, 0.4075]], "relaxed_in": "r²SCAN+rVV10", "starting_structure": "a calculated one from the Alexandria database"}, "values": {"sites": {"Cs1": {"Vzz_1e21_V_per_m2": -1.25, "asymmetry": 0.99, "isotope": "133Cs", "quadrupole_coupling_size_MHz": 0.104, "highest_NQR_line_MHz": 0.02}, "Cs2": {"Vzz_1e21_V_per_m2": -0.5, "asymmetry": 0.3, "isotope": "133Cs", "quadrupole_coupling_size_MHz": 0.041, "highest_NQR_line_MHz": 0.009}, "Ge": {"Vzz_1e21_V_per_m2": -2.44, "asymmetry": 0.81, "isotope": "73Ge", "quadrupole_coupling_size_MHz": 11.5, "highest_NQR_line_MHz": 1.82}, "I1": {"Vzz_1e21_V_per_m2": 25.6, "asymmetry": 0.06, "isotope": "127I", "quadrupole_coupling_size_MHz": 425, "highest_NQR_line_MHz": 127}, "I2": {"Vzz_1e21_V_per_m2": 46.0, "asymmetry": 0.04, "isotope": "127I", "quadrupole_coupling_size_MHz": 766, "highest_NQR_line_MHz": 230}, "Br1": {"Vzz_1e21_V_per_m2": 28.6, "asymmetry": 0.0, "Vzz_axis": "along c (towards a neighbouring Ge)", "isotope": "79Br", "quadrupole_coupling_size_MHz": 213, "highest_NQR_line_MHz": 107}, "Br2": {"Vzz_1e21_V_per_m2": 30.8, "asymmetry": 0.07, "Vzz_axis": "along a (towards a neighbouring Ge)", "isotope": "79Br", "quadrupole_coupling_size_MHz": 230, "highest_NQR_line_MHz": 115}}}, "ground_state": {"method": "r²SCAN+rVV10", "program": "dft", "energy_above_hull_meV_per_atom": 16, "magnetic_order": "none"}, "notes_on_the_results": {"notes": ["By Löwdin's projections, Br1's p orbital along the axis of Vzz holds 1.59 electrons, and the two across it 1.89 each on average; Br2's p orbital along the axis of Vzz holds 1.57 electrons, and the two across it 1.88 each on average. These counts move charge from anions to cations, so they compare only between sites with like neighbours, and to about 0.03 electron. In our tests such counts followed large changes of a gradient, but not always those of about 10%.", "Where the asymmetry is near 1, Vzz's sign and axis say little.", "The remaining notes are on the crystal's structure and ground state.", "The crystal's relaxation began in space group Imm2 with 12 atoms in the primitive cell, and ended within 0.03 Å of the higher symmetry of space group Immm.", "At its size, the gap in r²SCAN+rVV10 is typically 20 to 40% too narrow, by our tests, and can be under half the real one."]}, "run_times": {"this_property": ["r²SCAN+rVV10 single point with electric field gradients (12 atoms, 80 k-points): 49 s on 4 vCPUs (Intel Xeon).", "r²SCAN+rVV10 single point (12 atoms, 80 k-points): 61 s on 4 vCPUs (Intel Xeon).", "Together these used 7.3 vCPU-minutes."]}}